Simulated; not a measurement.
{"formula": "Rb2Pu3O8(TeO3)2", "space_group": "P-1", "property": "refractive index and optical absorption", "method": {"name": "r²SCAN by independent particles, moved to HSE06's gap, without excitons, local fields, phonons or spin–orbit coupling", "program": "dft", "known_error": "We have no test on magnets, and in our tests on 54 other crystals with direct gaps over 1.2 eV, it missed the refractive index measured below the gap by 3% on average."}, "notes": ["Spin–orbit coupling, which is left out, splits a partly filled f shell, and may change the gap and this spectrum markedly.", "The onsets share the error of HSE06's gap. We have no test on such magnets, and in our tests on four magnetic dioxides of actinides HSE06 missed the measured gap by 0.3 eV on average.", "The remaining notes are on the crystal's structure and ground state.", "A partly filled 5f shell has several states in r²SCAN, and a calculation can end in one that is up to 0.1 eV per atom above the lowest, with another gap and another ranking of the magnetic orders.", "r²SCAN puts the filled 5f levels of plutonium too high and the empty ones too low, so the real gap may be much wider than r²SCAN's, as it was by 1.5 to 2 eV in our tests of three dioxides.", "With spin–orbit coupling a gap in r²SCAN is usually too narrow, so it needn't be nearer the real one than the gap without.", "r²SCAN can choose the wrong magnetic order, or give one to a crystal that really has none."], "caution": "The crystal's structure or ground state is in some doubt; see the notes after the results.", "structure": {"cell": {"a": 6.955, "b": 7.049, "c": 8.322, "alpha": 105.53, "beta": 100.06, "gamma": 100.28}, "sites": [["Rb", "2i", 0.2884, 0.6213, 0.1807], ["Pu", "1a", 0, 0, 0], ["Pu", "2i", 0.399, 0.8201, 0.7779], ["Te", "2i", 0.1432, 0.3101, 0.4625], ["O", "2i", 0.0316, 0.7586, 0.7558], ["O", "2i", 0.0477, 0.2007, 0.9085], ["O", "2i", 0.2004, 0.5916, 0.5023], ["O", "2i", 0.3169, 0.9858, 0.0288], ["O", "2i", 0.3577, 0.261, 0.3647], ["O", "2i", 0.381, 0.0233, 0.6939], ["O", "2i", 0.4055, 0.6072, 0.854]], "relaxed_in": "r²SCAN", "starting_structure": "a guess, made by putting other elements into another crystal's structure, and relaxing or resizing it with learned potentials"}, "values": {"refractive_index_at_long_wavelengths": 1.94, "electronic_permittivity": 3.75, "refractive_index_at_589_nm": 2.02, "refractive_index_at_589_nm_by_polarisation": {"at 5° from c": 1.94, "at 31° from b": 2.0, "at 15° from a": 2.1}, "birefringence_at_long_wavelengths": 0.124, "birefringence_at_589_nm": 0.159, "abbe_number": 13, "onset_of_direct_absorption_at_1_per_μm_eV": 2.86, "onset_above_band_gap_eV": 0.0, "onset_of_direct_absorption_at_10_per_μm_eV": 3.47, "direct_absorption_at_589_nm_per_μm": 0, "efficiency_of_an_ideal_solar_cell_0.5_μm_thick_by_direct_absorption_percent": 6.0}, "ground_state": {"method": "r²SCAN", "program": "dft", "energy_above_hull_meV_per_atom": 21, "magnetic_order": "ferrimagnetic", "kind_of_order_is_decided_in_this_method": false}, "notes_on_the_results": {"notes": ["Every transition is moved up by 1.68 eV, which makes the least direct gap 2.86 eV, as in HSE06. That is also its band gap.", "The transition across r²SCAN's least direct gap, at Γ, is weak: its Kane energy 2|p|²/m is 0.05 eV, as a mean over polarisations. No transition at that point up to 3.0 eV higher has a mean Kane energy of 1 eV.", "Some polarisation reaches 1 per μm at 2.86 eV, and at 3.99 eV all of them do, a spread of 1.12 eV. The first polarisation lies at 7° from a and the last at 28° from b, 87° apart.", "Up to 10 eV, the mean ε₂, smoothed by 0.1 eV, has peaks of 1.8 at 4.4 eV and 3.7 at 7.5 eV.", "Sunlight (AM1.5G) offers 2.7 mA/cm² above the band gap of 2.86 eV, of which a film 500 nm thick on a mirror, with no reflection at its front, absorbs 2.5. With only the radiative loss of a perfect absorber with that gap, a film's efficiency would be 6.0%. That is as uncertain as the absorption near the edge.", "The shift exceeds the gap that it corrects, so the strength of the absorption near the edge is uncertain. Where that absorption is strong, the index is uncertain too, even at long wavelengths. In a magnet one shift for all transitions is crude, and those within an ion's own shell, which colour many such crystals, are missing. Its magnetic order, with its orbitals, has less symmetry than the given structure, and so adds to any difference between polarisations. Domains, or warmth, would average that part out. Local fields, which are strong in a molecule or a molecular ion, would lower the index most along its bonds, and can halve the birefringence. With Pu, spin–orbit coupling could lower the edge by anything from almost nothing to about 1.2 eV, and no value from this spectrum is corrected for that. If p, d or f levels of Pu and Te form a band edge, spin–orbit coupling mixes them, which can brighten a weak or forbidden transition, though not one that parity forbids, and can shrink the spread between polarisations. r²SCAN misplaces the f levels of Pu, so the transitions from or to them are unreliable.", "The remaining notes are on the crystal's structure and ground state.", "The ground state's moments on plutonium are the spins alone, without the orbital moments that spin–orbit coupling brings. The real moments on plutonium, and their order, may be quite different, or they may vanish.", "The magnetic order is undecided, since the runs disagree on how the lowest states rank.", "Against the structure on which the magnetic orders were first compared, the lowest one's relaxation shifts atoms by up to 0.10 Å."]}, "run_times": {"this_property": ["HSE06 single point with band energies, 2 runs (21 atoms, 3×3×3 k-mesh, bands at 7 k-points, spin-polarised): 19 to 36 min each on 16 vCPUs (Intel Xeon).", "PBEsol+U single point, 2 runs (21 atoms, 8 k-points, spin-polarised): 57 s to 7.1 min each on 4 vCPUs (Intel Xeon).", "PBEsol+U search for the lowest filling of the orbitals (21 atoms, 8 k-points, spin-polarised, light settings): 16 min on 4 vCPUs (Intel Xeon).", "r²SCAN single point with independent-particle optics, 2 runs (21 atoms, 120 k-points, spin-polarised): 12 min (1 k-point for the optics, 65 empty bands) and 81 min (111 empty bands, k·p interpolation between the k-points) on 16 vCPUs (Intel Xeon).", "Together these used 41 vCPU-hours."]}}